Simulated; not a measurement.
{"formula": "RuP3O9", "space_group": "P-1", "property": "vacancy", "of": {"defect": "Ru vacancy", "charge": 0}, "method": {"name": "r²SCAN supercell, relaxed in a fixed cell", "program": "our DFT code", "known_error": "In 25 pure metals the vacancy's energy was 0.3 eV from the measured one on average and up to 1.1 eV off, and five vacancies other than O's in compounds with a gap were 0.2 to 1.1 eV too low; no alloy or metallic compound was checked, and of magnetic compounds only two oxides, whose O vacancies were 0.3 and 0.9 eV too high."}, "notes": ["Only the neutral defect was calculated, though in a crystal with a gap a charged one may cost less.", "An element's sites are numbered in the order in which the structure lists them.", "The remaining notes are on the crystal's structure and ground state.", "r²SCAN can choose the wrong magnetic order, or give one to a crystal that really has none."], "caution": "The crystal's structure or ground state is in some doubt; see the notes after the results.", "values": {"formation_energy_with_its_atom_put_in_its_element_eV": null, "element_as": null, "change_of_net_moment_muB": null}, "structure": {"cell": {"a": 5.049, "b": 7.046, "c": 10.404, "alpha": 98.75, "beta": 92.12, "gamma": 91.81}, "sites": [["Ru", "1a", 0, 0, 0], ["Ru", "1g", 0, 0.5, 0.5], ["P", "2i", 0.2417, 0.3059, 0.2316], ["P", "2i", 0.473, 0.0498, 0.8214], ["P", "2i", 0.4982, 0.3372, 0.642], ["O", "2i", 0.0915, 0.2943, 0.3519], ["O", "2i", 0.0887, 0.2635, 0.1038], ["O", "2i", 0.1837, 0.077, 0.8447], ["O", "2i", 0.2048, 0.363, 0.6274], ["O", "2i", 0.3343, 0.8767, 0.0693], ["O", "2i", 0.339, 0.6623, 0.4744], ["O", "2i", 0.383, 0.5112, 0.2371], ["O", "2i", 0.4608, 0.859, 0.3052], ["O", "2i", 0.4888, 0.1709, 0.2319]], "relaxed_in": "r²SCAN", "starting_structure": "a calculated one from the Materials Project"}, "ground_state": {"method": "r²SCAN", "program": "our DFT code", "energy_above_hull_meV_per_atom": 0, "magnetic_order": "ferrimagnetic"}, "notes_on_the_results": {"notes": ["Its energy isn't settled. It changes the moments of atoms over 5.0 Å away by up to 0.3 μB, so the supercell has left the crystal's magnetic state. In a supercell of 104 atoms that repeats every 11.7 Å, the calculation gave 3.94 eV for the vacancy on Ru2, against hcp Ru (space group P6_3/mmc). The cell's net moment changed by 1.17 μB. A lone vacancy's energy in this crystal may be very different, so nothing here counts as a value. A learned potential (PET-OMat) gave DFT its first guess. 18 further starting structures for DFT had a new bond or two between the vacancy's anions, or one anion moved into the empty site. Those gave no clearly lower form.", "The remaining notes are on the crystal's structure and ground state.", "Only estimates put some other structures of this formula higher, so one may still be lower. They rest on stored DFT results in VASP's r²SCAN and VASP's r²SCAN+rVV10, shifted by a fit to the scale of our DFT code's r²SCAN. Only the shift depends on structures that a learned potential relaxed.", "Its opposed Ru moments are equal, as in an antiferromagnet, and it counts as ferrimagnetic only because no symmetry relates their sites.", "Without a U, the gap in r²SCAN of a compound with moments on an open d shell can be several times too narrow.", "The ground state leaves out spin–orbit coupling, which is strong on Ru, and can change or remove the moments, and with them the order and any gap."]}, "run_times": {"this_property": ["The learned potential PET-OMat, relaxations of a supercell with a vacancy (103 atoms, 2 defect positions): 4.5 min on 16 vCPUs (AMD EPYC).", "Our DFT code, r²SCAN relaxation in a fixed cell, 23 runs (8 k-points, spin-polarised): from 2.0 min (103 atoms, 8 steps) to 6.6 min (103 atoms, 19 steps) on 16 vCPUs (AMD EPYC), summing to 82 min.", "Our DFT code, r²SCAN single point, 28 runs (spin-polarised): from 11 s (26 atoms, 32 k-points) to 3.4 min (103 atoms, 36 k-points) on 16 vCPUs (AMD EPYC), summing to 41 min.", "Together these used 34 vCPU-hours.", "Its runs, timed or not, include those on the perfect crystal, but not any shared ones behind its element's energy."]}}